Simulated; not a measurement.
{"formula": "Tl2AgSn3S8", "space_group": "R3m", "property": "electric field gradients and quadrupole couplings", "method": {"name": "r²SCAN+rVV10", "program": "dft", "known_error": "In our tests on 74 crystals, none a known magnet or with a U, 83 quadrupole couplings lay typically 10% from the measured ones, but small ones can be far off, and in four salts with nearly degenerate d orbitals Fe's Mössbauer splittings were mostly 1.6 to 3 times too large."}, "notes": ["The gradients are for atoms at rest. Vzz is the tensor's principal value of largest size. A coupling is the size of eQVzz/h, for the isotope's tabulated quadrupole moment Q (Stone, IAEA, INDC(NDS)-0833, 2021). A site's number counts its element's sites in the structure's order.", "Spin–orbit coupling is left out, which can move the gradients at and beside Tl and Sn. In our tests it moved some heavy elements' by next to nothing, and Bi's in Bi₂Se₃ by over half.", "We haven't compared a gradient at Tl1 and Tl2 with measurement, so the known error doesn't cover it.", "The gradients are those of the magnetic state, whose order, uneven filling of the orbitals or slight distortion can give a site a gradient or an asymmetry that the structure's symmetry forbids. Where it makes a site's atoms differ, the largest is given. An NQR line leaves out the hyperfine field of that order, which would split it.", "The remaining notes are on the crystal's structure and ground state.", "r²SCAN+rVV10 can give a metal moments that are too large, or that the real one lacks, and can choose the wrong order."], "caution": "Some of these results are doubtful; see the notes after them.", "values": {"sites": {"Tl1": {"Vzz_1e21_V_per_m2": -16.2, "asymmetry": 0.0}, "Tl2": {"Vzz_1e21_V_per_m2": -17.7, "asymmetry": 0.0}, "Ag": {"Vzz_1e21_V_per_m2": -0.59, "asymmetry": 0.0}, "Sn": {"Vzz_1e21_V_per_m2": 3.76, "asymmetry": 0.03}, "S1": {"Vzz_1e21_V_per_m2": -4.48, "asymmetry": 0.0, "Vzz_axis": "along c", "isotope": "33S", "quadrupole_coupling_size_MHz": 7.52, "highest_NQR_line_MHz": 3.76}, "S2": {"Vzz_1e21_V_per_m2": -4.28, "asymmetry": 0.0, "Vzz_axis": "along c", "isotope": "33S", "quadrupole_coupling_size_MHz": 7.19, "highest_NQR_line_MHz": 3.59}, "S3": {"Vzz_1e21_V_per_m2": -5.4, "asymmetry": 0.67, "Vzz_axis": "towards a neighbouring Ag", "isotope": "33S", "quadrupole_coupling_size_MHz": 9.07, "highest_NQR_line_MHz": 4.86}, "S4": {"Vzz_1e21_V_per_m2": -4.87, "asymmetry": 0.95, "Vzz_axis": "at 84° to its shortest bond (to Sn)", "isotope": "33S", "quadrupole_coupling_size_MHz": 8.18, "highest_NQR_line_MHz": 4.67}}}, "structure": {"cell": {"a": 7.422, "c": 23.864}, "sites": [["Tl", "3a", 0, 0, 0], ["Tl", "3a", 0, 0, 0.3557], ["Ag", "3a", 0, 0, 0.503], ["Sn", "9b", 0.1636, 0.8364, 0.833], ["S", "3a", 0, 0, 0.2252], ["S", "3a", 0, 0, 0.7692], ["S", "9b", 0.1611, 0.8389, 0.1063], ["S", "9b", 0.1716, 0.8284, 0.5604]], "relaxed_in": "r²SCAN+rVV10", "starting_structure": "a calculated one from the Alexandria database"}, "ground_state": {"method": "r²SCAN+rVV10", "program": "dft", "energy_above_hull_meV_per_atom": 66, "magnetic_order": "ferromagnetic"}, "notes_on_the_results": {"notes": ["By Löwdin's projections, S1's p orbital along the axis of Vzz holds 1.61 electrons, and the two across it 1.50 each on average; S3's p orbital along the axis of Vzz holds 1.67 electrons, and the two across it 1.48 each on average; S4's p orbital along the axis of Vzz holds 1.65 electrons, and the two across it 1.49 each on average. These counts move charge from anions to cations, so they compare only between sites with like neighbours, and to about 0.03 electron. In our tests an imbalance of under 0.2 electron followed the gradient poorly.", "At Tl1, Tl2, Ag and Sn, a coarser mesh of k-points may change the gradient by up to a quarter, or by 0.04 × 10²¹ V/m² where it is small.", "Where the asymmetry is near 1, Vzz's sign and axis say little.", "The remaining notes are on the crystal's structure and ground state.", "The Ag ions lie on a symmetry axis and, by a rough count from the net moment, may have their d level partly filled. Uniform strains that split it led to no clearly lower state, but no run started from a Jahn–Teller distortion that alternates from ion to ion. So r²SCAN+rVV10 could have missed a gap that needs such a distortion, or an order of the orbitals or charges.", "The ground state's Fermi level lies about 0.3 eV below a gap of about 0.4 eV, with 1 hole between them for every 14 atoms."]}, "run_times": {"this_property": ["r²SCAN+rVV10 single point with electric field gradients, 2 runs (14 atoms, spin-polarised): 34 s (245 k-points) and 1.9 min (675 k-points) on 16 vCPUs (Intel Xeon).", "r²SCAN+rVV10 single point (14 atoms, 400 k-points, spin-polarised): 2.0 min on 16 vCPUs (Intel Xeon).", "Together these used 71 vCPU-minutes."]}}